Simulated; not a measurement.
{"formula": "BaV10O15", "space_group": "Cmce", "property": "surface energy and band edges", "of": {"face": "(1 1 0)", "terminations": ["O (out of VO), with V (out of VO) at 0.26 Å, Ba (out of BaO) at 0.56 Å, O (out of VO) at 0.86 Å, V (out of VO) at 1.15 Å and V at 1.24 Å beneath it as cut", "O (out of VO), with V (out of VO) at 0.26 Å, O (out of BaO) at 0.56 Å, O (out of VO) at 0.86 Å, V (out of VO) at 1.16 Å and V at 1.24 Å beneath it as cut"]}, "method": {"name": "r²SCAN+U (U = 1 eV on V) on a slab", "program": "dft"}, "notes": ["The cut isn't flat, but goes round some atoms.", "The cut breaks 20.4 V–O (2.00 to 2.20 Å) and 8.2 Ba–O (2.84 to 3.03 Å) bonds per nm², for the two new faces together.", "The slab's two sides differ, so its energy and stress are their means, and any pair of numbers is in the order of the terminations.", "In the slab, the orbitals that have a U started from the crystal's own filling. The free atoms were slightly shaken. The outer ions' other fillings weren't searched, and one may lie lower.", "The slab is bare and stoichiometric. A learned potential (PET-OMat) chose its cut and starting positions, from which r²SCAN+U relaxed it, with its middle held.", "The remaining notes are on the crystal's structure and ground state.", "In our tests on oxides, the gap in r²SCAN with a U missed measured ones by 0.5 eV on average, and was about as often too wide as too narrow.", "r²SCAN+U can choose the wrong magnetic order, or give one to a crystal that really has none."], "caution": "Some of these results are doubtful; see the notes after them.", "structure": {"cell": {"a": 11.58, "b": 10.174, "c": 9.547}, "sites": [["Ba", "4a", 0, 0, 0], ["V", "8f", 0, 0.1773, 0.3687], ["V", "16g", 0.1248, 0.0861, 0.6416], ["V", "16g", 0.2442, 0.166, 0.1186], ["O", "4b", 0.5, 0, 0], ["O", "8d", 0.2601, 0, 0], ["O", "8e", 0.25, 0.3223, 0.25], ["O", "8f", 0, 0.1573, 0.7542], ["O", "16g", 0.123, 0.2381, 0.5032], ["O", "16g", 0.1258, 0.0866, 0.2578]], "relaxed_in": "r²SCAN+U (U = 1 eV on V)", "starting_structure": "a measured one from the Crystallography Open Database", "slab": {"atoms": 104, "thickness_A": 15.3, "surface_cell": {"a": 7.69, "b": 9.55, "gamma": 90.0}}}, "values": {"mean_surface_energy_J_per_m2": null, "ionisation_energy_eV": null, "electron_affinity_eV": null}, "ground_state": {"method": "r²SCAN+U", "program": "dft", "energy_above_hull_meV_per_atom": 0, "magnetic_order": "antiferromagnetic", "kind_of_order_is_decided_in_this_method": false}, "notes_on_the_results": {"notes": ["The slab, or the cell that it's set against, may not have kept the crystal's state of spins and orbitals. So its figures are unreliable, and none is given as a value.", "The remaining notes are on the crystal's structure and ground state.", "The magnetic order is undecided, since the lowest states are too close to rank with confidence.", "In its magnetic order, a distortion strains the crystal by up to 0.3% and shifts atoms by up to 0.01 Å, which is averaged out in the structure that is given."], "on_the_method": {"known_error": "None applies, since it gives no value."}}, "run_times": {"this_property": ["The learned potential PET-OMat, first guess at the structure, which DFT may not use (52 atoms): 10 s on 4 vCPUs (AMD EPYC).", "The learned potential PET-OMat, screening and relaxations of candidate slabs, 6 runs: from 7 s (at most 96 atoms) to 8.6 min (at most 200 atoms, 12 faces) on 16 vCPUs, summing to 13 min.", "r²SCAN+U single point, 7 runs (spin-polarised): from 8.5 min (52 atoms, 440 k-points) to 73 min (156 atoms, 40 k-points, cell with vacuum) on 32 vCPUs, summing to 4.4 h.", "r²SCAN+U single point, 7 runs (spin-polarised): from 94 s (52 atoms, 60 k-points) to 4.8 min (104 atoms, 16 k-points, cell with vacuum) on 16 vCPUs (AMD EPYC), summing to 22 min.", "r²SCAN+U relaxation in a fixed cell, 7 runs (spin-polarised): from 4.3 min (52 atoms, 60 k-points, 5 steps) to 32 min (104 atoms, 6 k-points, cell with vacuum, 28 steps) on 16 vCPUs (AMD EPYC), summing to 97 min.", "r²SCAN+U single point with band energies, 2 runs (52 atoms, bands at 1 k-point, spin-polarised): 39 s (16 k-points) and 64 s (45 k-points) on 16 vCPUs (AMD EPYC).", "HSE06 single point with band energies (52 atoms, 16 k-points, bands at 5 k-points, spin-polarised): 5.2 min on 32 vCPUs (AMD EPYC).", "Together these used 180 vCPU-hours.", "These runs were for 4 cuts of its faces together."]}}